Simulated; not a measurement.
{"material": "amorphous In₅₃Ga₃₇Si₁₀ oxide", "family": "amorphous oxide semiconductors", "design": {"base": "In", "second": "Ga", "second_percent": 37, "third": "Si", "third_percent": 10, "fourth": null, "fourth_percent": 0}, "nominal_atomic_percent": {"Ga": 14.51, "In": 20.78, "O": 60.78, "Si": 3.92}, "method": "One cell of this glass, which learned potentials quenched from the melt and DFT then relaxed. One cell's values scatter about the glass's. Springs kept the hot anions from pairing. So fast a quench leaves more disorder than a real glass has, and the composition may really crystallise or unmix. VASP then calculated the cells in r²SCAN+rVV10 at one k-point, without spin. A cell counts as relaxed if no force is over 0.15 eV/Å. A learned potential proposes how the ions follow a strain or a field, and directions in which it slides are pinned. That can leave one cell's modulus a fifth too high. The moduli are Voigt's averages, an upper bound. Neighbours are counted within 1.32 times the cation's usual distance to its three nearest anions, and their means are over the cations. The mean bond length averages each kind of bond's median. The formation energy is from the elements' crystals and molecules, whose runs had their own cutoff and k-meshes, with no correction. The electrons' responses are plain r²SCAN's. The spectrum is of independent electrons on a finer mesh, with the empty bands raised by HSE06's shift. Tauc's line is fitted where α is 30,000 to 200,000 per cm, and no gap is given where it ends well below the cells' lowest transitions. The index is at 633 nm, from ε∞ in a finite field, with that spectrum's dispersion.", "check_against_measurements": {"summary": "Against measurements on dense films and bulk glasses of oxides and oxynitrides, this method's mean error, and its root-mean-square error in a change, were: density 1% low and 5% (45 cases); Young's modulus 18% low and 21% (29 cases); index 1% high and 3% (34 cases); dielectric constant κ 3% low and 37% (76 cases); Tauc gap 13% low and 23% (31 cases, and 1 with no value). Over amorphous materials of all sorts, they were 1% high and 2% for 50 bond lengths, and 1% high and 13% for 53 coordination numbers. No formation energy or thermal conductivity was compared.", "properties": {"density": {"bar": "met", "least_change_taken_as_resolved": "12%"}, "Young's modulus": {"bar": "missed, with an error in a change of 21% (23% among films), against a bar of 11% and 64% for predicting no change", "least_change_taken_as_resolved": "26%"}, "refractive index": {"bar": "missed, with an error in a change of 4.1% among films, against a bar of 3.5% and 19% for predicting no change", "least_change_taken_as_resolved": "7%"}, "dielectric constant κ": {"bar": "missed, with an error in a change of 37% (45% among films), against a bar of 15% and 90% for predicting no change", "least_change_taken_as_resolved": "57%"}, "mean bond length": {"bar": "missed, with an error in a change of 2.7% among films, against a bar of 2% and 22% for predicting no change", "least_change_taken_as_resolved": "4%"}, "mean coordination number": {"bar": "missed, with an error in a change of 13% (15% among films), against a bar of 10% and 69% for predicting no change", "least_change_taken_as_resolved": "17%"}}}, "atoms_in_the_cell": {"Ga": 15, "In": 21, "O": 62, "Si": 4}, "density_g_per_cm3": 5.852, "youngs_modulus_gpa": 99.633, "mean_coordination": 5.1, "mean_bond_length_angstrom": 2.027, "formation_energy_ev_per_atom": -1.999, "bulk_modulus_gpa": 90.733, "shear_modulus_gpa": 37.826, "failures": [], "structure_from_the_learned_potential": {"cubic_cell_side_angstrom": 10.917, "positions_angstrom": {"Ga": [[9.791, 3.174, 9.514], [6.243, 1.689, 0.902], [10.182, 9.191, 3.988], [6.181, 6.107, 1.77], [10.056, 1.104, 7.473], [2.245, 5.851, 6.759], [9.064, 0.638, 0.331], [3.893, 5.763, 3.926], [1.408, 0.338, 5.207], [5.868, 0.783, 5.548], [10.63, 6.857, 5.677], [0.744, 9.657, 1.257], [8.053, 5.937, 4.84], [2.968, 1.553, 0.379], [3.176, 2.945, 5.63]], "In": [[0.803, 9.054, 7.296], [3.347, 4.388, 1.096], [0.595, 1.688, 2.388], [1.906, 3.106, 8.588], [7.798, 9.014, 5.94], [8.227, 3.842, 7.045], [1.005, 6.644, 2.542], [6.846, 9.818, 2.729], [3.705, 6.747, 9.748], [4.149, 8.649, 5.198], [5.286, 5.8, 6.675], [8.836, 7.139, 1.474], [7.353, 0.42, 8.56], [7.508, 6.008, 9.527], [5.131, 2.792, 8.622], [3.69, 0.548, 3.124], [0.057, 3.872, 4.986], [3.957, 8.292, 1.626], [9.049, 1.103, 4.61], [8.779, 3.937, 1.797], [6.036, 3.29, 3.876]], "O": [[1.934, 8.415, 2.043], [4.459, 1.853, 1.526], [2.129, 5.882, 0.051], [3.516, 5.564, 8.092], [8.743, 0.029, 6.526], [3.538, 3.197, 10.123], [9.868, 2.45, 6.026], [6.759, 6.957, 5.717], [3.286, 6.684, 5.493], [6.945, 2.997, 1.983], [4.521, 1.804, 4.64], [8.718, 7.725, 10.353], [9.344, 2.563, 0.296], [8.482, 9.987, 3.959], [4.814, 8.023, 7.104], [2.541, 5.24, 2.801], [7.122, 4.299, 5.326], [10.592, 5.641, 1.077], [2.604, 9.211, 8.18], [9.909, 8.652, 8.135], [5.844, 7.306, 9.279], [4.984, 9.905, 9.011], [10.42, 0.165, 1.446], [10.017, 2.892, 3.262], [0.001, 0.135, 4.008], [4.603, 6.317, 0.71], [2.961, 10.338, 4.785], [4.886, 10.05, 2.217], [7.437, 0.284, 1.235], [0.725, 0.199, 6.869], [7.516, 5.456, 0.608], [0.173, 2.021, 8.741], [1.864, 2.832, 1.198], [0.166, 9.212, 10.513], [6.234, 1.701, 9.994], [3.369, 8.663, 10.548], [0.539, 8.631, 5.202], [0.834, 6.869, 7.13], [0.438, 5.822, 4.311], [0.108, 6.838, 9.649], [10.353, 8.307, 2.347], [5.208, 4.897, 2.779], [2.921, 0.405, 9.896], [2.116, 0.238, 1.718], [8.966, 4.762, 8.857], [6.272, 4.577, 8.122], [9.476, 5.27, 5.957], [8.308, 5.646, 3.015], [3.46, 2.431, 7.393], [4.531, 7.49, 3.459], [6.907, 7.846, 1.951], [9.02, 10.87, 9.604], [6.043, 1.364, 7.237], [9.106, 7.689, 4.951], [7.058, 1.462, 4.306], [5.923, 9.897, 5.063], [1.813, 2.105, 4.553], [1.675, 4.102, 6.43], [8.589, 2.219, 8.286], [0.519, 4.228, 9.805], [4.347, 4.374, 5.226], [7.125, 9.235, 7.889]], "Si": [[5.706, 8.625, 8.301], [3.374, 9.87, 9.411], [10.136, 8.222, 9.666], [0.564, 5.639, 10.569]]}}, "structure_relaxed_by_dft": {"cubic_cell_side_angstrom": 10.898, "positions_angstrom": {"Ga": [[9.783, 3.158, 9.508], [6.232, 1.699, 0.919], [10.172, 9.166, 3.966], [6.17, 6.091, 1.757], [10.028, 1.093, 7.468], [2.247, 5.813, 6.754], [9.043, 0.625, 0.332], [3.882, 5.766, 3.917], [1.403, 0.318, 5.194], [5.855, 0.777, 5.547], [10.62, 6.84, 5.688], [0.761, 9.635, 1.216], [8.044, 5.93, 4.833], [2.962, 1.558, 0.382], [3.167, 2.922, 5.625]], "In": [[0.816, 9.037, 7.296], [3.325, 4.382, 1.08], [0.583, 1.68, 2.375], [1.901, 3.067, 8.576], [7.805, 8.996, 5.941], [8.211, 3.815, 7.038], [1.002, 6.631, 2.538], [6.819, 9.795, 2.74], [3.691, 6.735, 9.721], [4.133, 8.632, 5.221], [5.289, 5.777, 6.661], [8.818, 7.129, 1.461], [7.316, 0.413, 8.567], [7.501, 6.0, 9.5], [5.115, 2.803, 8.615], [3.679, 0.551, 3.116], [0.052, 3.859, 4.979], [3.96, 8.296, 1.602], [9.03, 1.103, 4.595], [8.78, 3.939, 1.795], [6.017, 3.285, 3.874]], "O": [[1.943, 8.396, 2.021], [4.443, 1.893, 1.548], [2.103, 5.898, 0.05], [3.524, 5.518, 8.086], [8.713, 0.029, 6.504], [3.531, 3.208, 10.105], [9.84, 2.447, 6.025], [6.759, 6.956, 5.725], [3.272, 6.674, 5.489], [6.943, 3.013, 1.989], [4.509, 1.8, 4.638], [8.669, 7.751, 10.333], [9.348, 2.545, 0.318], [8.468, 9.966, 3.945], [4.812, 7.988, 7.119], [2.531, 5.223, 2.791], [7.093, 4.296, 5.333], [10.556, 5.601, 1.077], [2.655, 9.28, 8.073], [9.869, 8.617, 8.068], [5.839, 7.294, 9.3], [5.009, 9.906, 9.006], [10.406, 0.143, 1.44], [9.988, 2.879, 3.267], [10.897, 0.132, 3.987], [4.58, 6.302, 0.707], [2.967, 10.318, 4.773], [4.88, 10.064, 2.171], [7.424, 0.293, 1.265], [0.71, 0.196, 6.856], [7.51, 5.442, 0.595], [0.183, 1.972, 8.762], [1.826, 2.835, 1.179], [0.199, 9.208, 10.427], [6.21, 1.707, 9.987], [3.348, 8.666, 10.488], [0.56, 8.616, 5.192], [0.852, 6.856, 7.15], [0.456, 5.803, 4.316], [0.036, 6.822, 9.643], [10.343, 8.284, 2.317], [5.209, 4.904, 2.798], [2.929, 0.439, 9.852], [2.124, 0.231, 1.693], [8.953, 4.745, 8.843], [6.272, 4.571, 8.121], [9.464, 5.255, 5.962], [8.301, 5.644, 3.009], [3.455, 2.386, 7.386], [4.506, 7.509, 3.453], [6.886, 7.837, 1.942], [8.978, 10.794, 9.599], [6.044, 1.39, 7.231], [9.105, 7.672, 4.935], [7.043, 1.465, 4.3], [5.913, 9.87, 5.06], [1.802, 2.096, 4.525], [1.661, 4.065, 6.433], [8.569, 2.197, 8.297], [0.528, 4.224, 9.762], [4.33, 4.362, 5.228], [7.127, 9.208, 7.882]], "Si": [[5.712, 8.6, 8.309], [3.386, 9.885, 9.357], [10.082, 8.234, 9.621], [0.542, 5.629, 10.543]]}}, "run_times": ["melt and quench on the learned potential PET-MAD-S 1.6 (with VASP's single points, to correct its pressure), 6 runs (97 to 102 atoms): 2,190 to 5,021 s each on 16 vCPUs (AMD EPYC, Intel Xeon).", "r²SCAN+rVV10 relaxation in VASP, 6 runs (97 to 102 atoms): 1,191 to 10,578 s each on 16 vCPUs (AMD EPYC, Intel Xeon).", "r²SCAN response to a field in VASP, 4 runs (97 to 102 atoms): 1,252 to 3,973 s each on 16 vCPUs (AMD EPYC, Intel Xeon).", "r²SCAN+rVV10 force constants in VASP, 4 runs (97 to 102 atoms): 1,587 to 3,876 s each on 16 vCPUs (AMD EPYC).", "r²SCAN+rVV10 elastic constants in VASP, 6 runs (97 to 102 atoms): 2,137 to 4,511 s each on 16 vCPUs (AMD EPYC).", "HSE06 levels in VASP, 4 runs (97 to 102 atoms): 213 to 409 s each on 16 vCPUs (AMD EPYC, Intel Xeon).", "r²SCAN optical spectrum in VASP, 4 runs (97 to 102 atoms): 1,372 to 2,405 s each on 16 vCPUs (AMD EPYC)."]}